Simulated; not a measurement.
{"material": "amorphous SiO₂/largely crystalline HfO₂ with an oxide layer of 50% B and 50% Lu", "family": "dipole layers between amorphous silica and largely crystalline hafnia", "design": {"dopant": "B", "codopant": "Lu", "share": 50}, "added_cations_1e14_per_cm2": {"B": 3.63, "Lu": 3.63}, "method": "Learned potentials made this structure. NEP89 quenched the two films, and PET-MAD relaxed them, and then, with every mass set to 25 u, melted the middle of the stack at 5000 K, held it at 3200 K for 4.5 ps, cooled it to 1400 K in 9 ps and then to 100 K, and relaxed it. r²SCAN at 500 eV (PAW, Γ point, dipole correction) then relaxed it for up to 12 steps, towards 0.12 eV/Å. Atoms tagged 0 stayed where the potentials put them, and those tagged 2 moved as one body. The undoped stacks' and crystalline oxides' values were calculated beforehand in the DFT code, with the same PAW files. A threshold shift is the vacuum step of a blank, which is the same stack with a layer of HfO₂, less this stack's.", "check_against_measurements": "This method missed its check: for six elements, differences between mean shifts were 0.32 V off, where 0.25 was allowed and predicting no change gives 0.44. That supports a large change's direction, and not its size. The other quantities are unchecked. No measured shift was compared for B. No measured shift was compared for Lu.", "limits": "There is no silicon channel, gate metal or fixed charge, and the layer was put at the interface by hand. The potentials have no explicit long-range electrostatics. PET-MAD's energies favour large dipoles more than r²SCAN's do, so it probably exaggerates differences between layers. The slab's free faces can set its gap. The melt's height is fixed by an assumed volume for each oxide, which the added thickness mostly repeats.", "note": "This is one small glass. Its step scatters from glass to glass by 0.6 to 1.2 V, depending on the layer, so only the mean of many is a prediction. A state's shares are as the DFT code divides it among the atoms, and another division would give other shares.", "zero_of_the_shifts": "The blank only adds HfO₂ to HfO₂, which should shift nothing, yet its vacuum step lies 0.26 ± 0.05 V from that of the stack with no layer, for an unknown cause. So the zero of these shifts is unsure by about that much, and those from the blank were mostly more negative than the measured ones. This layer's mean shift is negative from the blank and positive from the stack with no layer, so the calculation doesn't show which way it moves a threshold.", "threshold_shift_of_all_cells_V": {"mean": -0.141, "standard_error": 0.079, "cells": 125, "mean_from_the_stack_with_no_layer": 0.133}, "r2SCAN": {"vacuum_step_hafnia_less_silica_eV": -1.552, "slab_gap_eV": 4.554, "highest_filled_state_shares": {"O": 0.94, "Si": 0.0, "Hf": 0.04, "B": 0.0, "Lu": 0.01}, "lowest_empty_state_shares": {"O": 0.4, "Si": 0.0, "Hf": 0.59, "B": 0.0, "Lu": 0.0}, "threshold_shift_V": 0.275, "largest_force_left_eV_per_angstrom": 0.069, "dopants": {"B": {"effective_coordination_number": 2.95, "oxygen_bond_angstrom": 1.367, "share_of_its_oxygens_on_Si": 0.27, "share_of_its_oxygens_on_Hf": 0.45}, "Lu": {"effective_coordination_number": 5.26, "oxygen_bond_angstrom": 2.202, "share_of_its_oxygens_on_Si": 0.32, "share_of_its_oxygens_on_Hf": 0.53}}, "Si_O_Si_bridges": 43, "oxygens_on_one_Si": 10, "O_O_bonds": 0}, "structure_from_the_learned_potentials": {"cell_angstrom": [10.5, 10.5, 29.0], "elements": "O O O O O O Si O Si Si Si O O O O O Si Si Si O O O O O O Si Si Si O O O Si O O O O Si O O O O Si O O O O Si Si O O Si Si O O Si O O O O O Si Si Si Si O O O Si O O O Si O O Hf O O Hf Hf Hf O O O Hf O O O O Hf O O O Hf O O Hf O O O O Hf O Hf O O Hf O O O O O O Hf Hf Hf O Hf Hf O O O Hf Hf O Hf O O O Hf O Hf O O O O O O O O Hf Hf O O Hf O B O B O O O O Lu B Lu O O O Lu O O B Lu O", "tags": "01000110010010111010110110011101111010000110111101110000110000011010101022221112112112212212212122211122122221112211111112221112121121212122221111111111111111111111", "positions_angstrom": [[2.609, 7.785, 8.345], [6.856, 7.317, 12.191], [5.663, 5.964, 8.562], [4.306, 8.141, 6.396], [8.296, 1.01, 6.233], [9.513, 0.563, 10.864], [5.996, 3.627, 11.446], [8.242, 5.737, 7.557], [5.286, 4.387, 8.495], [9.044, 4.473, 11.436], [10.488, 8.053, 6.51], [6.395, 3.799, 7.486], [3.335, 2.297, 12.03], [2.153, 3.563, 5.776], [9.833, 3.986, 10.125], [1.085, 9.704, 9.702], [1.936, 5.785, 11.108], [8.825, 5.439, 6.07], [1.26, 8.145, 9.208], [3.838, 4.085, 7.833], [6.006, 2.102, 11.976], [8.008, 6.523, 15.345], [0.274, 1.742, 6.066], [9.191, 6.052, 11.73], [5.853, 9.006, 14.416], [6.728, 1.001, 6.563], [0.624, 3.317, 6.311], [5.037, 10.466, 14.786], [7.782, 6.914, 9.776], [5.217, 4.476, 12.572], [6.477, 1.127, 8.191], [5.792, 0.174, 9.379], [8.23, 7.76, 17.647], [7.843, 10.278, 12.896], [5.319, 3.739, 9.97], [6.797, 8.0, 7.58], [0.739, 3.522, 9.458], [1.538, 8.068, 5.992], [9.853, 0.628, 8.261], [2.889, 5.972, 6.321], [6.051, 10.086, 6.139], [7.322, 9.825, 14.365], [4.658, 0.598, 10.471], [4.785, 4.361, 5.416], [4.508, 0.37, 13.294], [1.877, 4.543, 10.034], [4.572, 1.293, 11.947], [0.141, 0.553, 9.675], [9.567, 6.902, 5.772], [0.994, 1.944, 9.808], [8.308, 10.077, 11.34], [8.166, 7.226, 11.296], [9.976, 4.324, 5.741], [4.895, 9.647, 8.461], [7.15, 6.618, 8.374], [6.222, 2.207, 5.579], [4.04, 0.251, 15.992], [1.266, 7.122, 10.48], [7.487, 4.775, 5.307], [0.604, 3.731, 7.865], [3.409, 4.463, 6.299], [5.507, 8.925, 7.142], [6.265, 3.812, 5.866], [8.837, 7.723, 16.087], [8.447, 9.08, 15.246], [0.049, 7.833, 8.162], [8.989, 8.612, 11.289], [2.859, 7.511, 6.761], [9.657, 3.755, 12.767], [9.984, 9.557, 6.161], [7.055, 10.154, 10.291], [9.77, 0.587, 6.654], [8.912, 3.661, 21.679], [1.92, 8.912, 21.686], [7.163, 10.326, 22.164], [3.663, 1.266, 23.693], [0.176, 4.727, 19.97], [3.759, 0.696, 18.078], [1.945, 3.372, 19.512], [5.414, 2.413, 23.267], [10.357, 7.343, 16.23], [7.194, 10.136, 20.001], [3.668, 8.957, 23.644], [0.333, 0.762, 18.02], [7.653, 4.204, 15.978], [1.916, 6.19, 21.876], [7.166, 6.517, 23.688], [7.212, 7.589, 19.964], [7.164, 5.076, 22.162], [1.915, 3.662, 21.681], [6.579, 0.639, 15.103], [5.418, 3.659, 21.68], [3.664, 10.325, 22.167], [7.152, 4.819, 20.061], [8.914, 8.91, 21.682], [1.382, 3.122, 16.12], [0.166, 6.516, 23.69], [5.413, 0.938, 21.878], [7.165, 1.267, 23.688], [0.126, 2.269, 19.384], [3.669, 6.145, 18.489], [3.799, 5.855, 16.375], [8.914, 2.414, 23.264], [3.666, 3.708, 23.638], [2.009, 4.589, 17.884], [1.917, 7.661, 23.268], [1.915, 0.94, 21.878], [0.164, 1.268, 23.691], [3.667, 6.515, 23.689], [2.172, 2.078, 17.795], [7.504, 4.127, 11.279], [3.644, 4.762, 20.012], [0.165, 10.327, 22.166], [3.665, 5.076, 22.162], [8.928, 8.851, 19.526], [8.943, 10.393, 18.054], [5.41, 3.358, 19.589], [7.05, 6.241, 18.553], [10.153, 4.14, 16.485], [6.015, 5.38, 14.833], [7.176, 2.272, 19.794], [5.416, 7.662, 23.264], [1.915, 2.413, 23.266], [0.164, 8.958, 23.642], [5.397, 8.761, 19.606], [1.954, 10.033, 18.041], [2.091, 7.25, 18.045], [8.915, 0.937, 21.876], [1.85, 8.632, 19.541], [5.413, 8.91, 21.679], [7.175, 0.942, 18.301], [5.585, 10.144, 18.101], [5.416, 6.188, 21.874], [3.741, 2.222, 19.667], [7.162, 8.959, 23.638], [3.666, 7.564, 19.956], [7.165, 3.71, 23.64], [5.476, 2.175, 17.727], [0.162, 3.709, 23.637], [0.165, 5.077, 22.163], [8.916, 7.662, 23.267], [8.916, 6.189, 21.876], [0.173, 10.04, 20.005], [8.957, 3.556, 19.568], [10.484, 7.579, 19.44], [8.793, 3.926, 16.912], [3.391, 3.372, 15.267], [3.638, 6.67, 15.429], [1.103, 3.518, 14.106], [0.355, 1.46, 16.187], [5.373, 7.307, 18.123], [3.552, 7.293, 14.354], [5.179, 6.585, 13.022], [7.279, 5.394, 15.331], [3.129, 3.937, 13.168], [3.709, 10.071, 19.907], [8.69, 5.016, 18.05], [5.465, 4.776, 18.084], [5.247, 3.77, 16.173], [1.165, 5.066, 12.424], [8.52, 2.676, 17.644], [0.401, 4.118, 13.129], [0.294, 6.062, 17.876], [3.361, 6.0, 11.802]]}, "structure_after_r2SCAN": {"cell_angstrom": [10.5, 10.5, 29.0], "elements": "O O O O O O Si O Si Si Si O O O O O Si Si Si O O O O O O Si Si Si O O O Si O O O O Si O O O O Si O O O O Si Si O O Si Si O O Si O O O O O Si Si Si Si O O O Si O O O Si O O Hf O O Hf Hf Hf O O O Hf O O O O Hf O O O Hf O O Hf O O O O Hf O Hf O O Hf O O O O O O Hf Hf Hf O Hf Hf O O O Hf Hf O Hf O O O Hf O Hf O O O O O O O O Hf Hf O O Hf O B O B O O O O Lu B Lu O O O Lu O O B Lu O", "tags": "01000110010010111010110110011101111010000110111101110000110000011010101022221112112112212212212122211122122221112211111112221112121121212122221111111111111111111111", "positions_angstrom": [[2.609, 7.785, 8.345], [6.884, 7.481, 12.106], [5.663, 5.964, 8.562], [4.306, 8.141, 6.396], [8.296, 1.01, 6.233], [9.562, 0.628, 10.823], [6.05, 3.673, 11.422], [8.242, 5.737, 7.557], [5.286, 4.387, 8.495], [9.076, 4.534, 11.421], [10.488, 8.053, 6.51], [6.395, 3.799, 7.486], [3.38, 2.341, 11.943], [2.153, 3.563, 5.776], [9.89, 4.054, 10.126], [1.129, 9.751, 9.652], [1.949, 5.851, 11.052], [8.825, 5.439, 6.07], [1.263, 8.185, 9.187], [3.838, 4.085, 7.833], [6.038, 2.159, 11.974], [8.26, 6.799, 15.102], [0.274, 1.742, 6.066], [9.177, 6.107, 11.759], [6.002, 9.166, 14.423], [6.728, 1.001, 6.563], [0.624, 3.317, 6.311], [5.154, 10.613, 14.696], [7.824, 6.911, 9.756], [5.306, 4.567, 12.54], [6.477, 1.127, 8.191], [5.817, 0.166, 9.357], [8.445, 8.018, 17.423], [7.882, 10.41, 12.778], [5.328, 3.746, 9.968], [6.797, 8.0, 7.58], [0.776, 3.56, 9.448], [1.538, 8.068, 5.992], [9.853, 0.628, 8.261], [2.889, 5.972, 6.321], [6.051, 10.086, 6.139], [7.435, 10.028, 14.273], [4.709, 0.623, 10.442], [4.785, 4.361, 5.416], [4.562, 0.392, 13.208], [1.919, 4.595, 9.994], [4.615, 1.34, 11.893], [0.186, 0.599, 9.645], [9.567, 6.902, 5.772], [1.042, 1.984, 9.787], [8.364, 10.128, 11.256], [8.212, 7.298, 11.253], [9.976, 4.324, 5.741], [4.895, 9.647, 8.461], [7.15, 6.618, 8.374], [6.222, 2.207, 5.579], [4.147, 0.454, 15.871], [1.261, 7.189, 10.475], [7.487, 4.775, 5.307], [0.604, 3.731, 7.865], [3.409, 4.463, 6.299], [5.507, 8.925, 7.142], [6.265, 3.812, 5.866], [9.062, 7.993, 15.873], [8.642, 9.372, 15.105], [0.049, 7.833, 8.162], [9.059, 8.666, 11.221], [2.859, 7.511, 6.761], [9.695, 3.809, 12.747], [9.984, 9.557, 6.161], [7.103, 10.146, 10.224], [9.77, 0.587, 6.654], [9.122, 3.936, 21.432], [2.13, 9.187, 21.439], [7.373, 10.601, 21.918], [3.873, 1.541, 23.447], [0.378, 5.014, 19.723], [3.948, 0.962, 17.901], [2.15, 3.65, 19.293], [5.624, 2.688, 23.02], [10.587, 7.636, 16.013], [7.405, 10.408, 19.764], [3.878, 9.232, 23.398], [0.536, 1.01, 17.837], [7.876, 4.486, 15.724], [2.126, 6.466, 21.63], [7.376, 6.792, 23.442], [7.412, 7.852, 19.718], [7.374, 5.351, 21.916], [2.125, 3.938, 21.435], [6.674, 0.859, 14.956], [5.628, 3.934, 21.434], [3.874, 10.6, 21.921], [7.344, 5.102, 19.805], [9.124, 9.185, 21.436], [1.571, 3.348, 15.952], [0.376, 6.792, 23.444], [5.623, 1.214, 21.632], [7.375, 1.542, 23.442], [0.311, 2.552, 19.167], [3.878, 6.423, 18.237], [3.925, 6.184, 16.109], [9.124, 2.689, 23.018], [3.876, 3.983, 23.392], [2.222, 4.846, 17.654], [2.127, 7.936, 23.022], [2.125, 1.215, 21.631], [0.374, 1.543, 23.445], [3.877, 6.79, 23.443], [2.353, 2.323, 17.634], [7.555, 4.145, 11.208], [3.856, 5.045, 19.769], [0.375, 10.602, 21.92], [3.875, 5.351, 21.916], [9.123, 9.115, 19.287], [9.139, 10.666, 17.836], [5.619, 3.642, 19.341], [7.246, 6.516, 18.295], [10.369, 4.414, 16.262], [6.211, 5.706, 14.671], [7.381, 2.55, 19.56], [5.626, 7.938, 23.018], [2.125, 2.688, 23.02], [0.374, 9.233, 23.396], [5.609, 9.024, 19.366], [2.158, 10.285, 17.837], [2.294, 7.521, 17.811], [9.125, 1.212, 21.63], [2.051, 8.887, 19.308], [5.623, 9.186, 21.433], [7.378, 1.217, 18.068], [5.791, 10.423, 17.891], [5.626, 6.463, 21.628], [3.958, 2.508, 19.461], [7.372, 9.234, 23.392], [3.877, 7.83, 19.711], [7.375, 3.985, 23.394], [5.674, 2.451, 17.497], [0.372, 3.984, 23.391], [0.375, 5.352, 21.917], [9.126, 7.938, 23.021], [9.126, 6.464, 21.63], [0.376, 10.308, 19.774], [9.156, 3.837, 19.323], [10.686, 7.856, 19.197], [8.999, 4.204, 16.672], [3.565, 3.622, 15.098], [3.679, 7.031, 15.21], [1.227, 3.53, 13.944], [0.543, 1.7, 16.015], [5.575, 7.586, 17.876], [3.612, 7.671, 14.142], [5.218, 6.716, 12.907], [7.5, 5.691, 15.11], [3.189, 4.033, 13.0], [3.917, 10.341, 19.694], [8.89, 5.295, 17.8], [5.653, 5.053, 17.809], [5.466, 4.009, 15.913], [1.161, 5.161, 12.354], [8.708, 2.961, 17.402], [0.457, 4.163, 13.045], [0.509, 6.32, 17.64], [3.389, 6.047, 11.73]]}, "run_times": ["melt and quench of 2 cells with the learned potential PET-MAD, 64 runs (164 atoms): 3,859 to 5,714 s each on 4 vCPUs (AMD EPYC, Intel Xeon).", "r²SCAN relaxation, 127 runs (164 atoms): 118 to 786 s each on 16 vCPUs (AMD EPYC, Intel Xeon).", "HSE06 single point, 4 runs (164 atoms): 453 to 815 s each on 16 vCPUs (AMD EPYC, Intel Xeon)."]}